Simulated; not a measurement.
{"formula": "BiScO3", "space_group": "R3m", "property": "spin–orbit splittings at the band edges", "method": {"name": "r²SCAN with spin–orbit coupling", "program": "dft", "known_error": "In our tests on 11 semiconductors with no atom heavier than tellurium, r²SCAN's split-off energies were typically 5% under the measured ones (in Carrier and Wei, arXiv:cond-mat/0403409), while its gaps are usually too narrow, and its spin splittings have had only one test against measurement (Sakano et al., arXiv:1205.3005)."}, "notes": ["The bands, and so the gap, were made self-consistent with spin–orbit coupling, with no atom moved.", "Coordinates of k are in the reciprocal axes of the conventional cell.", "The remaining notes are on the crystal's structure and ground state.", "With spin–orbit coupling a gap in r²SCAN is usually too narrow, so it needn't be nearer the real one than the gap without."], "values": {"r²SCAN_gap_without_the_coupling_eV": 3.41, "r²SCAN_gap_with_the_coupling_eV": 3.17, "valence_top_at": "zone-boundary point k = (0, 0, 1.5)", "conduction_bottom_at": "near k = (0.48, 0, 0.45)", "valence_spin_splitting_meV": 0, "valence_spin_splitting_coefficient_α_eV_Å": "under 0.05", "conduction_spin_splitting_meV": 57, "conduction_spin_splitting_coefficient_α_eV_Å": 0.57}, "structure": {"cell": {"a": 5.847, "c": 7.436}, "sites": [["Bi", "3a", 0, 0, 0], ["Sc", "3a", 0, 0, 0.4091], ["O", "9b", 0.1545, 0.8455, 0.198]], "relaxed_in": "r²SCAN", "starting_structure": "a calculated one from the Open Quantum Materials Database"}, "ground_state": {"method": "r²SCAN", "program": "dft", "energy_above_hull_meV_per_atom": 47, "magnetic_order": "none"}, "notes_on_the_results": {"notes": ["Without the coupling, neither edge is a threefold level that lies clear of the other bands, so no split-off energy is given.", "Spins at the valence edge: the band's two branches lie within 1 meV of each other. Near the zone-boundary point k = (0, 0, 1.5) they have no splitting that is linear in k, or one with a coefficient under 0.05 eV Å.", "Spins at the conduction edge: the band's two branches lie 57 meV apart. The edge lies 0.051 Å⁻¹ from the zone-boundary point k = (0.5, 0, 0.5), where time reversal makes them meet, and 12 meV lower than the band there. Near that point they part by 2αk, with a linear coefficient α of 0.57 eV Å roughly across [2 1 −1] and next to nothing along it. The spins mix Rashba's pattern with Dresselhaus's. Their component along any one axis makes up at most 51% of their squared length, with each direction of k weighted by its splitting squared. The points that are equivalent to it, or nearly, have other axes, and over them all the share is 45%. Rashba's pattern makes up 75% of the spins' squared length, with the same weights.", "The remaining notes are on the crystal's structure and ground state.", "Another structure of this formula, one from the Materials Project in space group C2/c, lies 22 meV per atom below the crystal.", "Without spin–orbit coupling, a wide gap in r²SCAN of an oxide of Bi is typically within about 10% of the measured edge of absorption."]}, "run_times": {"this_property": ["r²SCAN+SOC single point with band energies (5 atoms, 128 k-points, with a search for the band edges over many further k-points): 8 s on 16 vCPUs (AMD EPYC)."]}}